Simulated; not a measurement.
{"formula": "Zr2CoRh", "space_group": "Pmn2_1", "property": "a calculation that gave no result", "of": {"calculation": "the spins' linear response", "settings": {"transition": "Néel", "functional": "r2SCAN"}}, "method": {"name": "the spins' linear response, for the crystal as relaxed in r²SCAN", "program": "dft"}, "notes": ["The remaining notes are on the crystal's structure and ground state.", "r²SCAN puts the magnetic metals Cr, Fe and Co too low in energy beside many of their compounds, so one that has been made can seem unstable, most of all where that element is among its competing phases.", "r²SCAN can give a metal moments that are too large, or that the real one lacks, and can choose the wrong order."], "structure": {"cell": {"a": 4.373, "b": 6.084, "c": 5.195}, "sites": [["Zr", "2a", 0, 0.0724, 0], ["Zr", "2a", 0, 0.5771, 0.2225], ["Co", "2a", 0, 0.2026, 0.5305], ["Rh", "2a", 0, 0.7025, 0.7037]], "relaxed_in": "r²SCAN", "starting_structure": "a calculated one from the Open Quantum Materials Database"}, "ground_state": {"method": "r²SCAN", "program": "dft", "energy_above_hull_meV_per_atom": 80, "magnetic_order": "antiferromagnetic"}, "notes_on_the_results": {"notes": ["The calculation in r²SCAN gave no ordering temperature. The response couldn't be completed, as happens where a moment dies on the finer mesh or the state is unstable, so there are no values."]}, "run_times": {"this_calculation": ["r²SCAN single point (8 atoms, 120 k-points, spin-polarised, light settings): 16 s on 4 vCPUs (Intel Xeon).", "r²SCAN single point with exchange couplings, stopped by an error (8 atoms, 704 k-points, spin-polarised): 6.0 min on 16 vCPUs (Intel Xeon).", "Together these used 97 vCPU-minutes."]}}